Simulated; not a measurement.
{"formula": "TeO2", "space_group": "Pbca", "property": "quasiparticle band gap", "method": {"name": "G₀W₀ from r²SCAN, without phonons or spin–orbit coupling, but for the values that name the coupling", "program": "dft", "known_error": "In our tests on 25 oxides such as SnO₂, CaO and LaAlO₃, G₀W₀ from r²SCAN missed 12 measured band gaps by 0.4 eV on average, either way, and lay 0.3 above 13 edges of absorption."}, "notes": ["For the gap with spin–orbit coupling, each band edge is moved as the coupling moves it in r²SCAN.", "Excitons absorb light below this gap: by some tens of meV in a covalent semiconductor, by up to several tenths of an eV in an oxide, and by 1 to 4 eV where molecular ions or separate groups, such as NO₂⁻ or VO₄³⁻, hold them.", "The DFT code gives the quasiparticle levels, and our own scripts extrapolate them in plane waves and k-points and interpolate them onto a denser mesh of k-points.", "Coordinates of k are in the reciprocal axes of the conventional cell.", "The remaining notes are on the crystal's structure and ground state.", "A crystal with this formula and space group has been made, but this one began from another, predicted structure, and needn't have the same arrangement of atoms."], "structure": {"cell": {"a": 5.21, "b": 13.784, "c": 5.105}, "sites": [["Te", "8c", 0.1869, 0.1276, 0.0755], ["O", "8c", 0.0171, 0.2076, 0.3325], ["O", "8c", 0.1375, 0.5476, 0.3272]], "relaxed_in": "r²SCAN+rVV10", "starting_structure": "a calculated one from the Alexandria database"}, "values": {"band_gap_eV": 4.4, "gap_type": "indirect, but nearly direct", "valence_top_at": "Γ", "conduction_bottom_at": "zone-boundary point k = (0, 0.5, 0)", "least_direct_gap_eV": 4.42, "least_direct_gap_at": "Γ", "numerical_error_eV": 0.08, "quasiparticle_weight_at_valence_top": 0.78, "quasiparticle_weight_at_conduction_bottom": 0.82, "gap_between_the_same_states_in_r²SCAN_eV": 3.09, "gap_between_the_same_states_with_bare_exchange_eV": 10.4, "band_gap_with_spin_orbit_eV": 4.34, "conduction_bottom_with_spin_orbit_at": "near k = (0, 0.4, 0)", "least_direct_gap_with_spin_orbit_eV": 4.37}, "measured": ["Measured: optical gap 3.7 eV (optical absorption)."], "ground_state": {"method": "r²SCAN+rVV10", "program": "dft", "energy_above_hull_meV_per_atom": 9, "band_gap_eV": 3.05, "band_gap_with_spin_orbit_eV": 3.0, "magnetic_order": "none"}, "notes_on_the_results": {"notes": ["G₀W₀ starts from r²SCAN without rVV10, whose gap on this structure is 3.09 eV.", "At their nearest, the two edges' k-points lie 0.23 Å⁻¹ apart.", "On 18 k-points, with the screening and the empty bands cut off at 100 eV, G₀W₀'s gap is an unconverged 4.02 eV. Extrapolating the mesh, from 9 and 18 points, changes that by −0.01 eV. Extrapolating the basis, by runs with harder PAW files and cutoffs of up to 260 eV on a coarser mesh, and by a remainder that is fitted to higher cutoffs in small cells, changes it by +0.39 eV. An edge lies between the mesh's points, where the correction is interpolated. The numerical error is about ±0.08 eV, mostly from the basis.", "The remaining notes are on the crystal's structure and ground state.", "The crystal lies 9 meV per atom above another structure of this formula, a measured one (COD 1530871) in space group P4_32_12, whose strongest bonds, judged by their lengths, form a three-dimensional network."]}, "run_times": {"this_property": ["G₀W₀@r²SCAN quasiparticle energies with their ground state, 3 runs (24 atoms): from 16 s (9 k-points, 945 bands, 100 eV screening cutoff) to 43 s (4 k-points, 1,877 bands, 165 eV screening cutoff) on 16 vCPUs (AMD EPYC), summing to 95 s.", "G₀W₀@r²SCAN quasiparticle energies with their ground state, 2 runs (24 atoms, 4 k-points): 31 s (945 bands, 100 eV screening cutoff) and 61 s (1,008 bands, 105 eV screening cutoff) on 4 vCPUs (AMD EPYC).", "G₀W₀@r²SCAN quasiparticle energies with their ground state (24 atoms, 4 k-points, 3,602 bands, 260 eV screening cutoff): 88 s on 60 vCPUs (Intel Xeon).", "r²SCAN+rVV10 single point with band energies, 2 runs (24 atoms, 32 k-points): 11 s (bands at 2 k-points) and 14 s (bands at 6 k-points) on 4 vCPUs (AMD EPYC).", "r²SCAN single point, 2 runs (24 atoms): 13 s (32 k-points) and 22 s (100 k-points) on 4 vCPUs (AMD EPYC).", "r²SCAN single point with band energies (24 atoms, 32 k-points, bands at 38 k-points): 12 s on 16 vCPUs (AMD EPYC).", "r²SCAN single point with band energies, 4 runs (24 atoms, 32 k-points, bands at 8 k-points): 15 to 17 s each on 4 vCPUs (AMD EPYC), summing to 65 s.", "r²SCAN+SOC single point with band energies (24 atoms, 32 k-points, with a search for the band edges over many further k-points): 23 s on 16 vCPUs (AMD EPYC).", "r²SCAN single point with band energies (24 atoms, 32 k-points, bands at 1 k-point): 10 s on 4 vCPUs (AMD EPYC).", "Together these used 2.3 vCPU-hours."]}}